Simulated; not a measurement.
{"formula": "Y2Ti2GeSi", "space_group": "P4mm", "property": "a calculation that gave no result", "of": {"calculation": "magnetocrystalline anisotropy", "settings": {"functional": "r2SCAN", "self-consistent": false}}, "method": {"name": "magnetocrystalline anisotropy, for the crystal as relaxed in r²SCAN", "program": "dft"}, "notes": ["The remaining notes are on the crystal's structure and ground state.", "r²SCAN can give a metal moments that are too large, or that the real one lacks, and can choose the wrong order."], "structure": {"cell": {"a": 4.032, "c": 7.707}, "sites": [["Y", "1a", 0, 0, 0], ["Y", "1b", 0.5, 0.5, 0.3033], ["Ti", "2c", 0.5, 0, 0.6555], ["Ge", "1a", 0, 0, 0.4133], ["Si", "1b", 0.5, 0.5, 0.8893]], "relaxed_in": "r²SCAN", "starting_structure": "a calculated one from the Open Quantum Materials Database"}, "ground_state": {"method": "r²SCAN", "program": "dft", "energy_above_hull_meV_per_atom": 0, "magnetic_order": "antiferromagnetic"}, "notes_on_the_results": {"notes": ["The anisotropy is not settled, since the spins' response to spin–orbit coupling could not be solved."]}, "run_times": {"this_calculation": ["r²SCAN single point with force-theorem magnetic anisotropy, stopped by an error (12 atoms, 243 k-points, spin-polarised): 70 s on 16 vCPUs (AMD EPYC)."]}}